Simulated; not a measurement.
{"formula": "RbBr", "space_group": "Fm-3m", "property": "the optical frequencies, with the atoms that move in each", "method": {"name": "lattice dynamics at Γ, starting from the crystal as relaxed in r²SCAN+D3", "program": "our DFT code", "run_in": "r²SCAN+D3", "as_run": ["Our DFT code calculated the vibrations at Γ by perturbation theory in r²SCAN+D3, for the relaxed crystal."], "in_general": "The harmonic frequencies at the zone centre of the primitive cell are calculated in the ground state's own method and magnetic order, for a metal or an insulator. They leave out the longitudinal shift, anharmonicity and the rest of the zone, so they can't show that a crystal is stable. Against 15 or more crystals' measurements, r²SCAN's and HSE06's highest frequency was typically 2 or 3% off, more if soft. Our DFT code gives the force constants, or VASP the forces on displaced atoms, from which our own scripts take them. The scripts impose the crystal's symmetry and the acoustic sum rule, and find the modes."}, "notes": ["Our DFT code calculated the vibrations at Γ by perturbation theory in r²SCAN+D3, for the relaxed crystal."], "values": {"lowest_optical_vibration_at_Γ_in_cm⁻¹": 94, "highest_vibration_at_Γ_without_the_longitudinal_shift_in_cm⁻¹": 94}, "structure": {"cell": {"a": 6.865}, "sites": [["Rb", "4a", 0, 0, 0], ["Br", "4b", 0.5, 0.5, 0.5]], "relaxed_in": "r²SCAN+D3", "starting_structure": "a measured one from the Crystallography Open Database"}, "notes_on_the_results": {"notes": ["Optical vibrations at Γ in cm⁻¹: 94 (×3). Its kinetic energy is 52% Br and 48% Rb. In a polar crystal these are the transverse frequencies.", "Each element's frequency in cm⁻¹, if one of its atoms moved in every primitive cell, all in step, with the other atoms held, as a root mean square over sites and directions: Rb 65 and Br 67. The root mean square of all the frequencies at Γ, with the three acoustic ones as zero, is 66 cm⁻¹."]}, "run_times": {"this_calculation": ["Our DFT code, r²SCAN+D3 DFPT Γ-point phonons with their ground state (2 atoms, 5×5×5 k-mesh): 6 s on 4 vCPUs (Intel Xeon)."]}}